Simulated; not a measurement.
{"formula": "KSi2P3", "space_group": "C2/c", "property": "relaxed structure and ground state", "method": {"name": "MS2", "program": "VASP 6.6.1", "in_general": "The crystal is relaxed with density functional theory in VASP, a plane-wave PAW code, using MS2, a meta-GGA functional, with spin. DFT starts from a learned potential's guess (PET-MAD or PET-OMat) where that lies near the starting structure, and from the starting structure too where the guess goes far. A few collinear magnetic orders are tried wherever a moment survives, and the relaxation keeps the starting symmetry unless such an order lowers it. All this is at 0 K, for perfectly ordered crystals, without zero-point energy, spin–orbit coupling, a Hubbard U or long-range dispersion forces. VASP gives the energies, forces and stresses, and our own optimiser moves the atoms and the cell, with the stress corrected for the finite cutoff. In our tests, runs on one structure settled in states up to 0.17 eV per atom apart, and volumes were up to 8% too small."}, "values": {"volume_Å3_per_atom": 22.53, "density_g_per_cm3": 2.31, "formation_energy_eV_per_atom": -0.405, "band_gap_eV": 1.32, "least_direct_gap_eV": 1.41, "magnetic_order": "none"}, "structure": {"cell": {"a": 10.155, "b": 10.154, "c": 21.123, "beta": 96.9}, "sites": [["K", "8f", 0.079, 0.1878, 0.0671], ["K", "8f", 0.1704, 0.4373, 0.4328], ["Si", "4e", 0, 0.0606, 0.25], ["Si", "4e", 0, 0.5645, 0.25], ["Si", "8f", 0.0308, 0.1875, 0.8731], ["Si", "8f", 0.2193, 0.4375, 0.6273], ["Si", "8f", 0.248, 0.1875, 0.75], ["P", "8f", 0.0789, 0.3128, 0.5646], ["P", "8f", 0.1024, 0.431, 0.1853], ["P", "8f", 0.1153, 0.0557, 0.684], ["P", "8f", 0.1347, 0.1939, 0.3148], ["P", "8f", 0.1483, 0.3193, 0.816], ["P", "8f", 0.1717, 0.0623, 0.9355]], "relaxed_in": "MS2", "starting_structure": "a measured one from the Crystallography Open Database", "before_relaxation": {"space_group": "C2/c", "cell": {"a": 10.133, "b": 10.138, "c": 21.118, "beta": 96.88}, "sites": [["K", "8f", 0.079, 0.1879, 0.067], ["K", "8f", 0.1706, 0.4373, 0.433], ["Si", "4e", 0, 0.061, 0.25], ["Si", "4e", 0, 0.564, 0.25], ["Si", "8f", 0.031, 0.1875, 0.8736], ["Si", "8f", 0.2192, 0.4375, 0.6266], ["Si", "8f", 0.2484, 0.1877, 0.75], ["P", "8f", 0.0787, 0.3125, 0.5639], ["P", "8f", 0.1013, 0.4301, 0.1847], ["P", "8f", 0.1156, 0.0556, 0.6838], ["P", "8f", 0.134, 0.1953, 0.3153], ["P", "8f", 0.1488, 0.3195, 0.8164], ["P", "8f", 0.1718, 0.0623, 0.9361]]}}, "measured": ["Measured at an unlisted temperature: a = 10.133 Å, b = 10.138 Å, c = 21.118 Å and β = 96.88° (Feng et al., Journal of Solid State Chemistry, 2013; COD 1562574). The relaxed volume is 0.4% larger. In the measured cell, the relaxed fractional coordinates put every atom within 0.02 Å of its measured place."], "notes_on_the_results": {"notes": ["Relaxed KSi₂P₃: space group C2/c, 48 atoms in the primitive cell, 22.53 Å³ per atom, 2.31 g/cm³", "Neighbours: K1 and K2 have 8 P at 3.29 to 3.59 Å and 2 K at 3.58 to 3.60 Å. Si1, Si2 and Si5 have 4 P at 2.26 Å [SiP₄ tetrahedron, angles 105 to 117°]. Si3 and Si4 have 4 P at 2.22 to 2.24 Å [SiP₄ tetrahedron, angles 107 to 115°]. P1 and P6 have 2 Si at 2.22 Å (108° apart) and 4 K at 3.29 to 3.59 Å. P2, P3, P4 and P5 have 3 Si at 2.24 to 2.26 Å and 2 K at 3.48 to 3.50 Å. The shortest Si–Si distance is 3.56 Å.", "Formation energy: −0.405 eV per atom, from bcc K (space group Im-3m), Si (space group Fd-3m) and black P (space group Cmce; measured enthalpies usually start from red P or else from white P, which lies higher).", "Magnetism: no moments survive from a start with parallel spins.", "Band gap (MS2): 1.32 eV, indirect, from a point near k = (0.27, 0.27, 0) to Γ. At their nearest, the two edges' k-points lie 0.23 Å⁻¹ apart. The least direct gap is 1.41 eV, at a point near k = (0, 0.04, 0.06). Here k is in the reciprocal axes of the conventional cell."]}, "run_times": {"this_calculation": ["The learned potential PET-MAD, first guess at the structure, which DFT may not use (48 atoms): 13 s on 4 vCPUs (AMD EPYC).", "VASP, MS2 single point, 2 runs (48 atoms): 4.6 min (9 k-points, spin-polarised, light settings) and 9.5 min (18 k-points) on 16 vCPUs (Intel Xeon).", "The learned potential PET-OMat, finite-difference Hessian to precondition DFT's relaxation (48 atoms): 17 s on 4 vCPUs (AMD EPYC).", "VASP, MS2 relaxation (48 atoms, 9 k-points, 4 steps): 13 min on 16 vCPUs (AMD EPYC).", "VASP, MS2 single point with band energies (48 atoms, 15 k-points, bands at 149 k-points): 1.7 h on 16 vCPUs (AMD EPYC).", "Together these used 34 vCPU-hours."]}}